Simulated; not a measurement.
{"formula": "YNi", "space_group": "Pnma", "property": "relaxed structure and ground state", "method": {"name": "r²SCAN+D3", "program": "dft", "in_general": "The crystal is relaxed with density functional theory in a plane-wave PAW code, using r²SCAN+D3, with spin. That is r²SCAN, a meta-GGA functional, with the D3(BJ) correction for dispersion forces. DFT starts from a learned potential's guess (PET-MAD or PET-OMat) where that lies near the starting structure, and from the starting structure too where the guess goes far. A few collinear magnetic orders are tried wherever a moment survives, and the relaxation keeps the starting symmetry unless such an order lowers it. All this is at 0 K, for perfectly ordered crystals, without zero-point energy, spin–orbit coupling or a Hubbard U. D3 adds an attraction between pairs of atoms, whose strength goes by their elements and their numbers of neighbours. It is used with Becke–Johnson damping and without its three-body term. D4 has one, but its pair terms differ too, since they depend on charges and have other fitted numbers. In the binding between layers, chains or molecules, that difference outweighed the triples in about half of 38 crystals that we compared. For some elements the pairs' strength can change abruptly with the number of neighbours, which put steps of up to 75 meV per atom in the energies of their measured crystals as we scaled the cells. Such steps turned up with Cr, Mn, Fe, Co, Ni, Ge, Mo, Tc, Ru, Pd, In, Sn, W, Re, Tl and Pb, though seldom with some of them."}, "notes": ["The dispersion term of r²SCAN+D3 can change abruptly with an atom's number of neighbours. As we scaled measured crystals' cells, this put steps of up to 15 meV per atom in the energies of some with Ni. We didn't check this crystal or its elements' references for such a step. One could make its cell and energy wrong."], "structure": {"cell": {"a": 7.122, "b": 4.07, "c": 5.443}, "sites": [["Y", "4c", 0.18, 0.25, 0.1317], ["Ni", "4c", 0.0354, 0.25, 0.6199]], "relaxed_in": "r²SCAN+D3", "starting_structure": "a measured one from the Crystallography Open Database", "before_relaxation": {"space_group": "Pnma", "cell": {"a": 7.156, "b": 4.124, "c": 5.515}, "sites": [["Y", "4c", 0.1798, 0.25, 0.1325], ["Ni", "4c", 0.0357, 0.25, 0.6233]]}}, "values": {"volume_Å3_per_atom": 19.72, "density_g_per_cm3": 6.21, "formation_energy_eV_per_atom": -0.368, "band_gap_eV": 0.0, "magnetic_order": "none"}, "measured": ["Measured at an unlisted temperature: a = 7.156 Å, b = 4.124 Å and c = 5.515 Å (Klepp and Parthé, Acta Crystallographica B 36, 3093, 1980; COD 2106095). The relaxed volume is 3.1% smaller. In the measured cell, the relaxed fractional coordinates put every atom within 0.02 Å of its measured place."], "notes_on_the_results": {"notes": ["Relaxed YNi: space group Pnma, 8 atoms in the primitive cell, 19.72 Å³ per atom, 6.21 g/cm³", "Neighbours: Y has 7 Ni at 2.85 to 2.97 Å and 6 Y (4 at 3.54 and 2 at 3.57 Å). Ni has 2 Ni at 2.47 Å (111° apart) and 7 Y at 2.85 to 2.97 Å.", "Formation energy: −0.368 eV per atom, from hcp Y (space group P6_3/mmc, ferromagnetic in r²SCAN+D3, unlike the real metal; the moments lower it by about 40 meV per atom) and ferromagnetic fcc Ni (space group Fm-3m).", "Magnetism: no moments. No lower state came from starting with parallel or opposed spins.", "Band gap (r²SCAN+D3): none, so it is a metal. The density of states at the Fermi level, averaged over about 0.1 eV, is 0.71 per eV per atom."]}, "run_times": {"this_calculation": ["r²SCAN+D3 single point, 15 runs (8 atoms): from 10 s (210 k-points, light settings) to 34 s (210 k-points, spin-polarised, light settings) on 4 vCPUs (Intel Xeon), summing to 5.3 min.", "r²SCAN+D3 single point, 2 runs (16 atoms, 128 k-points, spin-polarised, light settings): 17 s each on 16 vCPUs (AMD EPYC).", "r²SCAN+D3 relaxation (8 atoms, 240 k-points, 6 steps): 15 s on 16 vCPUs (Intel Xeon).", "r²SCAN+D3 single point with band energies (8 atoms, 280 k-points, bands at 250 k-points): 6 s on 16 vCPUs (AMD EPYC).", "s-dftd3, D3 dispersion energies at several volumes (8 atoms): 2 s on 4 vCPUs (AMD EPYC).", "Together these used 36 vCPU-minutes."]}}